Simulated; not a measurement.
{"formula": "Cu3VTe2Se2", "space_group": "Cmm2", "property": "elastic stiffness", "method": {"name": "r²SCAN, from the stresses under strains of about 1% with the atoms relaxed, at 0 K", "program": "dft", "known_error": "In our tests of r²SCAN on semiconductors and insulators without moments, the bulk modulus was typically 6% from the measured one (167 crystals), and the shear modulus 4%, mostly too high (57)."}, "notes": ["The constants are the independent ones, in Voigt's notation, with x along a and y in the plane of a and b.", "The first three moduli are a polycrystal's, as Hill's means of Reuss's and Voigt's bounds, and they give the sound speeds and the Debye temperature. The hydrostatic bulk modulus is a single crystal's, in the limit of zero pressure. The minimum conductivity is Cahill's estimate of what vibrations alone would carry in the same solid fully disordered, at high temperature, and isn't the crystal's.", "An elastically stable crystal can still have unstable vibrations.", "The values leave out spin–orbit coupling.", "The remaining notes are on the crystal's structure and ground state.", "r²SCAN puts Cu's and Ag's filled d levels too high, so such a compound's gap is typically 0.6 to 1.1 eV too narrow, and can close."], "values": {"bulk_modulus_GPa": 37.1, "shear_modulus_GPa": 22.4, "young_modulus_GPa": 56.0, "poisson_ratio": 0.25, "elastically_stable": true, "elastic_constants_GPa": {"C11": 78.2, "C12": 22.1, "C13": 21.2, "C22": 63.4, "C23": 20.0, "C33": 67.3, "C44": 20.6, "C55": 19.5, "C66": 24.1}, "density_g_per_cm3": 5.73, "hydrostatic_bulk_modulus_GPa": 37.0, "bulk_modulus_bounds_GPa": [37.0, 37.3], "shear_modulus_bounds_GPa": [22.3, 22.5], "universal_anisotropy_index": 0.07, "bulk_over_shear_modulus": 1.66, "young_moduli_along_x_y_z_GPa": [67.2, 54.0, 58.1], "linear_compressibilities_along_x_y_z_per_TPa": [7.32, 10.2, 9.52], "longitudinal_sound_speed_km_per_s": 3.42, "transverse_sound_speed_km_per_s": 1.98, "mean_sound_speed_km_per_s": 2.2, "debye_temperature_K": 227, "minimum_lattice_thermal_conductivity_W_per_m_K": 0.5}, "structure": {"cell": {"a": 8.005, "b": 8.27, "c": 5.734}, "sites": [["Cu", "2a", 0, 0, 0], ["Cu", "4c", 0.25, 0.25, 0.4843], ["V", "2a", 0, 0, 0.4897], ["Te", "4d", 0.2613, 0, 0.7469], ["Se", "4e", 0, 0.2317, 0.2541]], "relaxed_in": "r²SCAN", "starting_structure": "a calculated one from the Materials Project"}, "ground_state": {"method": "r²SCAN", "program": "dft", "energy_above_hull_meV_per_atom": 2, "magnetic_order": "none"}, "run_times": {"this_property": ["r²SCAN relaxation in a fixed cell for the elastic constants, 7 runs (8 atoms, 250 k-points): from 12 s (2 steps) to 47 s (5 steps) on 16 vCPUs (AMD EPYC), summing to 4.2 min."]}}